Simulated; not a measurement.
{"formula": "BaSb2O6", "space_group": "P-31m", "property": "point defect", "of": {"defect": "N on O's site"}, "method": {"name": "r²SCAN supercell at one k-point, searched from several starting structures in PBEsol, corrected for its size, and set against HSE06's band edges", "program": "VASP 6.6.1, with our DFT code for the band edges and the permittivity, and pydefect 0.10.1 for the correction", "known_error": "Twenty-four acceptors' levels were 0.26 eV from measured ones on average, and mostly too deep; formation energies were 0.5 eV off for Schottky and Frenkel pairs, nearly all in halides, and a like calculation of neutral oxygen vacancies was 0.8 eV off."}, "notes": ["Charges from +1 to −1 were calculated, in a supercell of 72 atoms whose images lie 10.6 Å apart. There, at one mean-value k-point, away from Γ, VASP relaxed eleven defect structures with PBEsol, and then, with r²SCAN, the best at each charge that the defect held. A relaxation stops, often at its first step in the second functional, once it is predicted to gain under 4 meV more in the first or 8 meV in the second, and that gain is counted. One that runs out of steps may have up to 50 meV left. The size correction (after Kumagai and Oba) uses a static permittivity of 7.7 to 10.1 by axis.", "N₂ and O₂ are taken as no richer than at 1000 K and 1 bar, and all else is at 0 K.", "Each charge's spin was chosen at a k-point that splits degenerate levels, and in PBEsol unless another came close there, so a higher one may be the true one. Only the nearest neighbours are listed, so longer bonds may be left out. HSE06 often makes so wide a gap too narrow, by a few tenths of an eV or, in the widest, by over 2 eV, so levels may lie further from one edge or both than is given, and one just inside the true gap may be missed. The edges' error also passes into the formation energies of charged states, and of those with a shallow or localised carrier.", "The remaining notes are on the crystal's structure and ground state.", "The gap in r²SCAN is typically 20 to 30% too narrow, by our tests."], "caution": "The crystal's structure or ground state is in some doubt; see the notes after the results.", "values": {"host_band_gap_eV": 4.83, "stable_charges": [1, 0, -1], "transition_levels": [{"charges": "+1/0", "above_valence_band_eV": 1.43, "below_conduction_band_eV": 3.4}, {"charges": "0/-1", "above_valence_band_eV": 3.0, "below_conduction_band_eV": 1.83}], "formation_energy_with_fermi_level_at_valence_band_top_eV": {"+1": 1.97, "0": 3.4, "-1": 6.4}, "formation_energy_with_fermi_level_in_mid_gap_eV": 3.4, "growth_for_these_energies": {"favours_the_defect": "most", "chemical_potentials_from_elements_at_0_K_eV": {"N": -1.03, "O": -2.39}, "in_equilibrium_with": ["N₂ gas at 1000 K and 1 bar", "solid BaSb₂O₄ (structure by analogy)"]}, "unpaired_electrons": {"+1": 2, "0": 1, "-1": 0}, "capture_of_a_carrier": {"charge_before": -1, "captures": "hole", "zero_phonon_line_eV": 3.0, "relaxation_energy_eV": 1.15, "mean_phonon_energy_meV": 55, "huang_rhys_factor": 20.9, "classical_barrier_to_nonradiative_capture_eV": 0.75, "emission_peak_if_radiative_eV": 1.85, "emission_width_at_300_K_eV": 0.67}}, "structure": {"cell": {"a": 5.323, "c": 5.808}, "sites": [["Ba", "1a", 0, 0, 0], ["Sb", "2d", "1/3", "2/3", 0.5], ["O", "6k", 0.3851, 0, 0.6928]], "relaxed_in": "r²SCAN", "starting_structure": "a measured one from the Crystallography Open Database"}, "ground_state": {"method": "r²SCAN", "program": "our DFT code", "energy_above_hull_meV_per_atom": 0, "magnetic_order": "none"}, "notes_on_the_results": {"notes": ["Aligned by the mean electrostatic potential, HSE06's valence-band top lies 0.80 eV below r²SCAN's, and its conduction-band bottom 0.31 eV above r²SCAN's, whose gap is 3.72 eV with the supercell's settings. These values leave out spin–orbit coupling, which hardly changes the ground state's gap. Unless it is said below, a deep level stays put while those edges move, so its depth changes by that edge's shift.", "At a charge of −1, it has 2 Sb at 1.98 Å and 1 Ba at 2.65 Å, where O had 2 Sb at 2.00 Å and 1 Ba at 2.72 Å. At a charge of 0, with one unpaired electron and 84% of the atoms' spin on one N, it has 2 Sb at 2.07 Å and 1 Ba at 2.78 Å, where O had 2 Sb at 2.00 Å and 1 Ba at 2.72 Å. At a charge of +1, with two unpaired electrons and 71% of the atoms' spin on one N, it has 2 Sb at 2.13 Å, 1 O at 2.39 Å and 1 Ba at 2.95 Å, where O had 2 Sb at 2.00 Å, 1 O at 2.55 Å and 1 Ba at 2.72 Å.", "At a charge of −1 the defect can capture a hole from the valence-band top, which frees 3.00 eV. The atoms then move, by 4.1 amu^½ Å in mass-weighted distance, and give 1.15 eV to phonons, so the emission peaks at 1.85 eV. Of that relaxation, 0.39 eV is the correction for the cell's size, mostly for the ions' polarisation beyond it. The motion and its forces are only those within the cell. By the forces that set off that motion, the phonons' mean energy is 55 meV, and so the Huang–Rhys factor is 21. That makes the band 0.59 eV wide at half its height in the cold, and 0.67 eV at 300 K. The two states' parabolas cross 0.75 eV up, which is the classical barrier to capture without light. Any error in HSE06's gap passes into these energies. Stiff modes rule the phonons' mean energy, so the Huang–Rhys factor is a lower bound. The hole is taken from its band's edge, though by this method it first traps itself in this crystal, by 1.00 eV, which would lower the zero-phonon line by as much. In our tests in GaN, this method's emission peaks were 0.15 to 0.9 eV too low.", "The remaining notes are on the crystal's structure and ground state.", "Learned potentials relaxed some other structures of this formula and put them higher, and DFT didn't calculate them, so one may still be lower."]}, "run_times": {"this_property": ["Our DFT code, r²SCAN single point (9 atoms, 81 k-points): 6 s on 4 vCPUs (AMD EPYC).", "Our DFT code, HSE06 single point with band energies (9 atoms, 4×4×4 k-mesh, bands at 2 k-points): 26 s on 16 vCPUs (AMD EPYC).", "Our DFT code, r²SCAN single point with band energies (9 atoms, 180 k-points, bands at 4 k-points): 10 s on 4 vCPUs (AMD EPYC).", "Our DFT code, r²SCAN DFPT Γ-point phonons, permittivity and Born charges with their ground state (9 atoms, 81 k-points, further k-points of its own for the field's response): 18 s on 16 vCPUs (AMD EPYC).", "pydefect, finite-size charge corrections, 11 runs: 3 to 4 s each on 4 vCPUs (AMD EPYC), summing to 35 s.", "Its runs, timed or not, include those on the perfect crystal, and any on an element, but not those behind its hull of competing phases."]}}